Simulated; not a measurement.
{"formula": "Na3ErCl6", "space_group": "P2_1/c", "property": "band gap", "method": {"name": "HSE06, without phonons or spin–orbit coupling", "program": "our DFT code"}, "notes": ["Real 4f levels can lie within the gap, and absorb light below it.", "The remaining notes are on the crystal's structure and ground state.", "Only estimates put some other structures of this formula higher, so one may still be lower. They rest partly on a stored DFT result in VASP's r²SCAN+rVV10, shifted by a fit to the scale of our DFT code's r²SCAN+rVV10, and partly on a structure that a learned potential relaxed, and DFT didn't.", "Er is calculated as trivalent, with its 4f electrons held in the core, so their moment and levels are left out. Its PAW file is pslibrary's, regenerated with an added f projector that was set by agreement with VASP."], "values": {"band_gap_eV": 6.81, "gap_type": "direct", "valence_top_at": "Γ", "conduction_bottom_at": "Γ", "least_direct_gap_eV": 6.81}, "structure": {"cell": {"a": 6.677, "b": 7.204, "c": 11.895, "beta": 123}, "sites": [["Na", "2a", 0, 0, 0], ["Na", "4e", 0.2083, 0.0887, 0.7428], ["Er", "2d", 0.5, 0, 0.5], ["Cl", "4e", 0.114, 0.1796, 0.4317], ["Cl", "4e", 0.254, 0.6934, 0.4217], ["Cl", "4e", 0.4051, 0.0604, 0.2589]], "relaxed_in": "r²SCAN+rVV10", "starting_structure": "a measured one from the Crystallography Open Database"}, "ground_state": {"method": "r²SCAN+rVV10", "program": "our DFT code", "energy_above_hull_meV_per_atom": 0, "band_gap_eV": 6.01, "magnetic_order_without_4f_moments": "none"}, "notes_on_the_results": {"on_the_method": {"known_error": "In our tests on 19 halides to which it gave over 6 eV, HSE06 was 2 eV narrower than the measured gap on average."}}, "run_times": {"this_property": ["Our DFT code, HSE06 single point with band energies (20 atoms, 12 k-points, bands at 7 k-points): 3.1 min on 16 vCPUs (AMD EPYC)."]}}